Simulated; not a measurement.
{"formula": "ScMg4Hf", "space_group": "P4/mmm", "property": "relaxed structure and formation energy", "method": {"name": "r²SCAN", "program": "dft", "known_error": "On alloys and other crystals with few anions or none in our tests, it missed measured formation enthalpies by 0.05 eV per atom and volumes by 1.5% on average. Its competing phases and elements may have used any of our builds. Put on one zero, their energies agreed within 0.13 meV per atom in nine of ten, but about one magnetic run in fifty ended in another state."}, "notes": ["A learned potential took the relaxation's first steps, and DFT finished it. No distortion of lower symmetry was looked for, except any that an order of spins or orbitals brings, so the crystal may be unstable against one.", "The values with spin–orbit coupling rest on a further run, with no atom moved and the spins started along c. All the others leave it out.", "The hull is built from a list of measured and predicted phases of these elements, in the same method. Most of those were relaxed by a learned potential and then loosely by DFT, which in a few left the potential's cell as it was.", "In our tests the cohesive energies of 22 transition metals missed by 0.4 eV per atom on average, and a compound carries its elements' errors in proportion.", "The states at the Fermi level are averaged over about 0.1 eV.", "A label such as Mg1 counts that element's sites, in the structure's order.", "The formation energy is relative to hcp Sc (ferromagnetic in r²SCAN, unlike the real metal; the moments lower that metal by about 40 meV per Sc atom), hcp Mg and hcp Hf.", "Our list of phases has no other structure of this formula, so none was compared."], "caution": "Some of these results are doubtful; see the notes after them.", "structure": {"cell": {"a": 3.168, "c": 13.345}, "sites": [["Sc", "1a", 0, 0, 0], ["Mg", "2g", 0, 0, 0.3359], ["Mg", "2h", 0.5, 0.5, 0.1702], ["Hf", "1d", 0.5, 0.5, 0.5]], "relaxed_in": "r²SCAN", "before_relaxation": {"source": "a calculated one from the Alexandria database", "space_group": "P4/mmm", "cell": {"a": 3.186, "c": 13.271}, "sites": [["Sc", "1a", 0, 0, 0], ["Mg", "2g", 0, 0, 0.3372], ["Mg", "2h", 0.5, 0.5, 0.1701], ["Hf", "1d", 0.5, 0.5, 0.5]]}}, "values": {"formation_energy_eV_per_atom": 0.026, "energy_above_hull_meV_per_atom": 50, "cohesive_energy_eV_per_atom": 2.85, "band_gap_eV": 0.0, "states_at_fermi_level_per_eV_per_atom": 0.55, "unenhanced_sommerfeld_coefficient_mJ_per_K2_per_mol_of_atoms": 1.3, "density_g_per_cm3": 3.98, "volume_Å3_per_atom": 22.32, "magnetic_order": "antiferromagnetic", "kind_of_order_is_decided_in_this_method": false, "net_moment_μB_per_formula_unit": 0.0, "formation_energy_with_spin_orbit_eV_per_atom": 0.027, "band_gap_with_spin_orbit_eV": 0.0, "states_at_fermi_level_with_spin_orbit_per_eV_per_atom": 0.56, "dimensions_of_bonding": 3, "is_polar": false, "nearest_neighbours_Å": {"Mg–Hf": 3.13, "Mg–Mg": 3.15, "Sc–Sc": 3.17}, "neighbours": {"Sc": "4 Sc at 3.17 Å and 8 Mg at 3.19 Å [cuboctahedron]", "Mg1": "4 Hf at 3.13 Å and 8 Mg (4 at 3.15 and 4 at 3.17 Å) [cuboctahedron]", "Mg2": "8 Mg (4 at 3.15 and 4 at 3.17 Å) and 4 Sc at 3.19 Å [cuboctahedron]", "Hf": "8 Mg at 3.13 Å and 4 Hf at 3.17 Å [cuboctahedron]"}, "lowest_mixture_of_other_formulas": [{"formula": "ScMg3", "space_group": "P6_3/mmc", "share_of_atoms": 0.667, "formation_energy_eV_per_atom": -0.033, "structure_is_from": "the Materials Project"}, {"formula": "MgHf", "space_group": "P4/nmm", "share_of_atoms": 0.333, "formation_energy_eV_per_atom": -0.007, "structure_is_from": "Alexandria"}], "energy_above_that_mixture_meV_per_atom": 50}, "notes_on_the_results": {"notes": ["The magnetic order is undecided, since the lowest states are too close to rank with confidence. DFT often gives a metal weak moments that the real one lacks, so this one's may not be real.", "In its magnetic order, a distortion shifts atoms by up to 0.02 Å, which is averaged out in the structure that is given."]}, "run_times": {"relaxation_and_ground_state": ["The learned potential PET-MAD, first guess at the structure, which DFT may not use (6 atoms): 12 s on 4 vCPUs (AMD EPYC).", "r²SCAN single point, 11 runs: from 6 s (6 atoms, 324 k-points, light settings) to 36 s (6 atoms, 1,024 k-points, spin-polarised) on 4 vCPUs (AMD EPYC), summing to 3.7 min.", "r²SCAN single point, 8 runs (spin-polarised): from 13 s (12 atoms, 200 k-points, light settings) to 2.1 min (24 atoms, 256 k-points) on 16 vCPUs (AMD EPYC), summing to 5.5 min.", "r²SCAN relaxation, 6 runs (spin-polarised): from 12 s (6 atoms, 288 k-points, 4 steps) to 3.3 min (24 atoms, 256 k-points, 5 steps) on 16 vCPUs (AMD EPYC), summing to 6.3 min.", "r²SCAN single point with band energies (24 atoms, 256 k-points, bands at 104 k-points, spin-polarised): 2.2 min on 16 vCPUs (AMD EPYC).", "r²SCAN single point with density of states (24 atoms, 48 k-points, 384-point k-mesh for the density of states, spin-polarised): 56 s on 16 vCPUs (AMD EPYC).", "r²SCAN+SOC single point with density of states (24 atoms, 48 k-points, 384-point k-mesh for the density of states): 3.7 min on 16 vCPUs (AMD EPYC).", "Together these used 5.2 vCPU-hours."]}}